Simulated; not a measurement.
{"formula": "PbAuF4", "space_group": "P-1", "property": "relaxed structure and formation energy", "method": {"name": "r²SCAN+rVV10", "program": "dft", "known_error": "On layered crystals in our tests, it missed measured formation enthalpies by 0.08 eV per atom and volumes by 1.9% on average; but in 131 F-rich crystals, r²SCAN+rVV10, mostly without a U, made every volume smaller than the measured one, by 6% on average. Its competing phases and elements may have used any of our builds. Put on one zero, their energies agreed within 0.13 meV per atom in nine of ten, but about one magnetic run in fifty ended in another state."}, "notes": ["DFT took every step of the relaxation. No distortion of lower symmetry was looked for, except any that an order of spins or orbitals brings, so the crystal may be unstable against one.", "The values with spin–orbit coupling rest on a further run, with no atom moved. All the others leave it out. In our tests on four compounds of Pb, formation energies lay 0.12 eV per atom below measured enthalpies on average without the coupling, and 0.03 below with it.", "The hull is built from a list of measured and predicted phases of these elements, in the same method. Most of those were relaxed by a learned potential and then loosely by DFT, which in a few left the potential's cell as it was.", "In our tests the cohesive energies of 22 transition metals missed by 0.4 eV per atom on average, and a compound carries its elements' errors in proportion.", "Without spin–orbit coupling, which lowers free atoms of Tl, Pb, Bi and Po, the cohesive energy is too high.", "A label such as F1 counts that element's sites, in the structure's order.", "The formation energy is relative to fcc Pb, fcc Au and F₂ molecules.", "Our list of phases has no other structure of this formula, so none was compared.", "In our tests on compounds of Rh, Ir, Pd, Pt or Au with oxygen or a halogen, the gap in r²SCAN+rVV10 was typically 30 to 50% narrower than HSE06's, which may itself be too wide."], "caution": "Some of these results are doubtful; see the notes after them.", "structure": {"cell": {"a": 4.395, "b": 6.888, "c": 7.069, "alpha": 68.15, "beta": 74.3, "gamma": 78.77}, "sites": [["Pb", "2i", -0.1105, 0.348, 0.3504], ["Au", "2i", 0.3403, 0.0365, 0.8655], ["F", "2i", 0.0734, 0.0763, 0.6488], ["F", "2i", 0.1207, 0.2945, 0.9167], ["F", "2i", 0.3006, 0.501, 0.3869], ["F", "2i", 0.5333, 0.7814, 0.8074]], "relaxed_in": "r²SCAN+rVV10", "before_relaxation": {"source": "a calculated one from the Alexandria database", "space_group": "P-1", "cell": {"a": 5.088, "b": 6.518, "c": 7.042, "alpha": 68.6, "beta": 77.7, "gamma": 87.54}, "sites": [["Pb", "2i", 0.017, 0.3487, 0.3214], ["Au", "2i", 0.358, 0.0313, 0.8614], ["F", "2i", 0.1318, 0.0666, 0.6295], ["F", "2i", 0.1831, 0.2917, 0.9127], ["F", "2i", 0.2592, 0.5892, 0.3974], ["F", "2i", 0.4902, 0.763, 0.8068]]}}, "values": {"formation_energy_eV_per_atom": -1.842, "energy_above_hull_meV_per_atom": 18, "cohesive_energy_eV_per_atom": 3.59, "band_gap_eV": 1.57, "gap_is_direct": true, "least_direct_gap_eV": 1.57, "density_g_per_cm3": 8.39, "volume_Å3_per_atom": 15.85, "magnetic_order": "none", "formation_energy_with_spin_orbit_eV_per_atom": -1.788, "band_gap_with_spin_orbit_eV": 1.58, "least_direct_gap_with_spin_orbit_eV": 1.58, "dimensions_of_bonding": 3, "is_polar": false, "nearest_neighbours_Å": {"Au–F": 1.93, "Pb–F": 2.34}, "neighbours": {"Pb": "8 F at 2.34 to 2.89 Å [1 more F at 3.09 Å]", "Au": "3 F (1 at 1.93, 1 at 1.96 and 1 at 2.08 Å) and 1 Au at 2.51 Å [AuF₃, flat, with angles of 85, 91 and 176°]", "F1": "1 Au at 2.08 Å and 2 Pb at 2.45 and 2.89 Å", "F2": "1 Au at 1.96 Å and 1 Pb at 2.48 Å (Au–F–Pb 125°)", "F3": "3 Pb (1 at 2.34, 1 at 2.37 and 1 at 2.58 Å)", "F4": "1 Au at 1.93 Å and 2 Pb at 2.61 and 2.83 Å"}, "shortest_distances_of_other_pairs_Å": {"Pb–Pb": 3.87, "Pb–Au": 3.89}, "lowest_mixture_of_other_formulas": [{"formula": "PbAu2F8", "space_group": "I422", "share_of_atoms": 0.517, "formation_energy_eV_per_atom": -1.62, "structure_is_from": "Alexandria"}, {"formula": "Pb7F17", "space_group": "P1", "share_of_atoms": 0.41, "formation_energy_eV_per_atom": -2.491, "structure_is_by_analogy": true}, {"formula": "Au", "share_of_atoms": 0.073}], "energy_above_that_mixture_meV_per_atom": 18, "lower_form_from_a_second_start": {"space_group": "P-1", "cell": {"a": 4.352, "b": 7.14, "c": 7.022, "alpha": 68.71, "beta": 68.92, "gamma": 82.83}, "sites": [["Pb", "2i", -0.1361, 0.3411, 0.3571], ["Au", "2i", 0.3028, -0.13, 1.0306], ["F", "2i", -0.0161, 0.0995, 0.6953], ["F", "2i", 0.0289, 0.3387, 0.9327], ["F", "2i", 0.3157, 0.4983, 0.3756], ["F", "2i", 0.5601, 0.8324, 0.7564]]}}, "notes_on_the_results": {"notes": ["The crystal's relaxation moved far from the starting structure.", "Through its 8 F, Pb shares edges with 5 Pb and 1 Au, and corners with 3 Au. Through its 3 F, Au shares an edge with 1 Pb, and corners with 3 Pb.", "The crystal's strongest bonds, judged by their lengths, formed layers before its relaxation, and now form a three-dimensional network. A bond that joins them, Pb–F, has shortened from 4.10 to 2.58 Å.", "Started from a learned potential's guess instead, DFT relaxes the crystal into another form, with space group P-1 and 15.81 Å³ per atom, which is 13 meV per atom lower, and which the energy above the hull doesn't count.", "Neighbours in that form: Pb has 8 F at 2.39 to 2.81 Å [1 more F at 3.26 Å]. Au has 3 F (1 at 1.94, 1 at 1.95 and 1 at 2.09 Å) and 1 Au at 2.50 Å [AuF₃, flat, with angles of 87, 90 and 176°]. F1 has 1 Au at 1.95 Å and 1 Pb at 2.57 Å (Au–F–Pb 115°). F2 has 1 Au at 2.09 Å and 2 Pb at 2.41 and 2.81 Å. F3 has 3 Pb (1 at 2.39, 1 at 2.45 and 1 at 2.49 Å). F4 has 1 Au at 1.94 Å and 2 Pb at 2.64 and 2.81 Å. The shortest Pb–Au distance is 3.82 Å.", "The other values and the later notes are of the crystal, and not of that form.", "No moments survive from a start with parallel spins.", "The band gap is direct, at the zone-boundary point k = (0.5, 0, 0). Here k is in the reciprocal axes of the conventional cell."]}, "run_times": {"relaxation_and_ground_state": ["The learned potential PET-MAD, first guess at the structure, which DFT may not use (12 atoms): 12 s on 4 vCPUs (Intel Xeon).", "r²SCAN+rVV10 single point, 2 runs (12 atoms, spin-polarised): 5 s (45 k-points) and 11 s (60 k-points) on 16 vCPUs.", "r²SCAN+rVV10 single point (12 atoms, 36 k-points): 9 s on 4 vCPUs (Intel Xeon).", "r²SCAN+rVV10 relaxation, 6 runs (12 atoms): from 7 s (36 k-points, 2 steps) to 20 s (225 k-points, 2 steps) on 16 vCPUs, summing to 89 s.", "r²SCAN+rVV10 single point with band energies (12 atoms, 60 k-points, bands at 179 k-points): 14 s on 16 vCPUs (Intel Xeon).", "r²SCAN+rVV10 single point with band energies (12 atoms, 60 k-points, bands at 22 k-points): 12 s on 4 vCPUs (Intel Xeon).", "r²SCAN+rVV10+SOC single point with band energies (12 atoms, 36 k-points, bands at 13 k-points): 6 s on 16 vCPUs (AMD EPYC).", "Together these used 36 vCPU-minutes."]}}